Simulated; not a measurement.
{"formula": "Sn2(PO4)2(SO4)", "space_group": "Cc", "property": "Mössbauer parameters", "of": {"nucleus": "119Sn"}, "method": {"name": "r²SCAN", "program": "dft", "known_error": "In our tests its isomer shifts missed 27 measured ones by 0.12 mm/s on average, and its splittings were typically a quarter off, and too large for tin(II)."}, "notes": ["The parameters are for atoms at rest. Velocities are for the γ ray of 23.87 keV. The splitting has the sign of eQVzz, for the excited level's tabulated quadrupole moment Q of −132 mb (Stone, IAEA, INDC(NDS)-0833, 2021). A site's number counts its element's sites in the structure's order.", "The isomer shift is against CaSnO₃ or SnO₂, from the density at the nucleus by a straight line that is fitted to the measured shifts of 27 sites. How well it ranks similar crystals hasn't been tested.", "Spin–orbit coupling is left out, which can move the gradients at and beside Sn. In our tests it moved some heavy elements' by next to nothing, and Bi's in Bi₂Se₃ by over half.", "Where the asymmetry is near 1, the signs and Vzz's axis say little.", "The remaining notes are on the crystal's structure and ground state.", "The gap in r²SCAN is typically 20 to 30% too narrow, by our tests."], "caution": "The crystal's structure or ground state is in some doubt; see the notes after the results.", "structure": {"cell": {"a": 14.86, "b": 8.634, "c": 8.947, "beta": 124.51}, "sites": [["Sn", "4a", 0, 0.241, 0], ["Sn", "4a", 0.2233, 0.2502, 0.6277], ["P", "4a", 0.1124, 0.0288, 0.814], ["P", "4a", 0.2564, 0.4072, 0.3255], ["S", "4a", 0.4624, 0.0892, 0.7977], ["O", "4a", 0.0638, 0.1364, 0.8843], ["O", "4a", 0.0187, 0.073, 0.1674], ["O", "4a", 0.0682, 0.347, 0.4408], ["O", "4a", 0.145, 0.344, 0.1747], ["O", "4a", 0.2026, 0.073, 0.4658], ["O", "4a", 0.1619, 0.1215, 0.7336], ["O", "4a", 0.279, 0.3818, 0.5137], ["O", "4a", 0.2587, 0.4166, 0.8063], ["O", "4a", 0.3455, 0.3271, 0.3159], ["O", "4a", 0.3793, 0.1628, 0.8155], ["O", "4a", 0.4602, 0.0797, 0.3162], ["O", "4a", 0.4387, 0.1157, 0.6158]], "relaxed_in": "r²SCAN", "starting_structure": "a calculated one from the Materials Project"}, "values": {"sites": {"Sn1": {"isomer_shift_mm_per_s": -0.35, "quadrupole_splitting_mm_per_s": 0.47, "Vzz_1e21_V_per_m2": 4.97, "asymmetry": 0.97}, "Sn2": {"isomer_shift_mm_per_s": -0.32, "quadrupole_splitting_mm_per_s": -1.43, "Vzz_1e21_V_per_m2": 17.2, "asymmetry": 0.14, "Vzz_axis": "towards a neighbouring O"}}, "mean_isomer_shift_mm_per_s": -0.33}, "ground_state": {"method": "r²SCAN", "program": "dft", "energy_above_hull_meV_per_atom": 0, "magnetic_order": "none"}, "notes_on_the_results": {"notes": ["At Sn1 the asymmetry is so near 1 that the quadrupole splitting and Vzz have no sign.", "By Löwdin's projections, Sn1's valence shell holds 0.73 s and 1.36 p electrons, of which the p orbital along the axis of Vzz holds 0.46 electrons, and the two across it 0.45 each on average; Sn2's valence shell holds 0.73 s and 1.35 p electrons, of which the p orbital along the axis of Vzz holds 0.44 electrons, and the two across it 0.46 each on average. These counts move charge from anions to cations, so they compare only between sites with like neighbours, and to about 0.03 electron. In our tests an imbalance of under 0.2 electron followed the gradient poorly. In a few test crystals an s electron was worth about +3.6 mm/s of shift, and a p electron −0.4.", "The remaining notes are on the crystal's structure and ground state.", "The crystal's relaxation moved far from the starting structure."]}, "run_times": {"this_property": ["r²SCAN single point with electric field gradients (34 atoms, 96 k-points): 27 s on 16 vCPUs (AMD EPYC).", "r²SCAN single point (34 atoms, 96 k-points): 30 s on 16 vCPUs (AMD EPYC).", "Together these used 15 vCPU-minutes."]}}